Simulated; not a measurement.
{"formula": "Sr4Zr3TiO12", "space_group": "P-1", "property": "infrared spectrum", "method": {"name": "r²SCAN, from the harmonic vibrations at Γ and the Born charges", "program": "dft", "known_error": "In our tests of r²SCAN on 200 measured infrared and Raman lines of 41 crystals, half of the frequencies were within 1.6% and nine in ten within 7%, soft ones worst, but no intensity was compared with a measurement."}, "notes": ["By symmetry, the optical modes are 24Ag, seen in Raman spectra alone; and 33Au, seen in infrared spectra alone.", "Only a few kinds of bond are examined in naming a mode's motion, so it may also stretch others.", "The lines are at their harmonic, transverse frequencies. Stability away from Γ wasn't calculated. Intensities are areas, averaged over directions and for a mole of the formula as it's written. A relative one has the largest as 100, and is null where symmetry forbids the line. Only the main shares of the kinetic energy are given.", "The remaining notes are on the crystal's structure and ground state.", "In a wide-gap oxide of Ti, V, Nb, Ta, Mo or W, the gap in r²SCAN is typically 0 to 15% below the measured edge of absorption, by our tests."], "caution": "Some of these results are doubtful; see the notes after them.", "values": {"infrared_active_lines": 33, "strongest_line_cm-1": 174, "its_intensity_km_per_mol": 3812, "total_intensity_km_per_mol": 29046, "highest_polar_longitudinal_frequency_cm-1": 732, "lines": [{"frequency_cm-1": 52, "symmetry": "Au", "relative_intensity": 90, "raman_active": false, "kinetic_energy": "O 44%, Zr 24%, Sr 19%"}, {"frequency_cm-1": 73, "symmetry": "Ag", "relative_intensity": null, "raman_active": true, "kinetic_energy": "Sr 66%, O 34%"}, {"frequency_cm-1": 82, "symmetry": "Au", "relative_intensity": 14, "raman_active": false, "kinetic_energy": "Sr 79%"}, {"frequency_cm-1": 90, "symmetry": "Ag", "relative_intensity": null, "raman_active": true, "kinetic_energy": "O 71%, Sr 29%"}, {"frequency_cm-1": 95, "symmetry": "Au", "relative_intensity": 25, "raman_active": false, "kinetic_energy": "Sr 52%, Zr 26%"}, {"frequency_cm-1": 102, "symmetry": "Au", "relative_intensity": 9, "raman_active": false, "kinetic_energy": "Sr 70%"}, {"frequency_cm-1": 107, "symmetry": "Ag", "relative_intensity": null, "raman_active": true, "kinetic_energy": "Sr 58%, O 42%"}, {"frequency_cm-1": 114, "symmetry": "Ag", "relative_intensity": null, "raman_active": true, "kinetic_energy": "Sr 69%, O 31%"}, {"frequency_cm-1": 115, "symmetry": "Au", "relative_intensity": 24, "raman_active": false, "kinetic_energy": "Zr 42%, O 26%, Sr 24%"}, {"frequency_cm-1": 117, "symmetry": "Au", "relative_intensity": 38, "raman_active": false, "kinetic_energy": "Zr 38%, Sr 32%, O 21%"}, {"frequency_cm-1": 129, "symmetry": "Ag", "relative_intensity": null, "raman_active": true, "kinetic_energy": "Sr 89%"}, {"frequency_cm-1": 133, "symmetry": "Au", "relative_intensity": 5, "raman_active": false, "kinetic_energy": "Sr 42%, Zr 32%"}, {"frequency_cm-1": 139, "symmetry": "Au", "relative_intensity": 26, "raman_active": false, "kinetic_energy": "O 46%, Zr 24%, Sr 23%"}, {"frequency_cm-1": 141, "symmetry": "Ag", "relative_intensity": null, "raman_active": true, "kinetic_energy": "O 62%, Sr 38%"}, {"frequency_cm-1": 152, "symmetry": "Au", "relative_intensity": 5, "raman_active": false, "kinetic_energy": "Sr 35%, O 27%, Zr 23%"}, {"frequency_cm-1": 152, "symmetry": "Ag", "relative_intensity": null, "raman_active": true, "kinetic_energy": "Sr 81%, O 19%"}, {"frequency_cm-1": 161, "symmetry": "Ag", "relative_intensity": null, "raman_active": true, "kinetic_energy": "Sr 93%"}, {"frequency_cm-1": 167, "symmetry": "Ag", "relative_intensity": null, "raman_active": true, "kinetic_energy": "Sr 65%, O 35%"}, {"frequency_cm-1": 174, "symmetry": "Au", "relative_intensity": 100, "raman_active": false, "kinetic_energy": "O 67%, Zr 17%"}, {"frequency_cm-1": 175, "symmetry": "Au", "relative_intensity": 56, "raman_active": false, "kinetic_energy": "Zr 38%, O 30%, Sr 23%"}, {"frequency_cm-1": 187, "symmetry": "Au", "relative_intensity": 34, "raman_active": false, "kinetic_energy": "Zr 55%, O 32%"}, {"frequency_cm-1": 197, "symmetry": "Au", "relative_intensity": 32, "raman_active": false, "kinetic_energy": "O 50%, Zr 40%"}, {"frequency_cm-1": 211, "symmetry": "Au", "relative_intensity": 27, "raman_active": false, "kinetic_energy": "O 66%, Zr 21%"}, {"frequency_cm-1": 212, "symmetry": "Au", "relative_intensity": 7, "raman_active": false, "kinetic_energy": "O 69%, Zr 25%"}, {"frequency_cm-1": 233, "symmetry": "Au", "relative_intensity": 4, "raman_active": false, "kinetic_energy": "O 77%, Zr 19%"}, {"frequency_cm-1": 243, "symmetry": "Ag", "relative_intensity": null, "raman_active": true, "kinetic_energy": "O 98%"}, {"frequency_cm-1": 252, "symmetry": "Au", "relative_intensity": 12, "raman_active": false, "kinetic_energy": "O 65%, Zr 27%"}, {"frequency_cm-1": 254, "symmetry": "Au", "relative_intensity": 15, "raman_active": false, "kinetic_energy": "O 65%, Zr 20%"}, {"frequency_cm-1": 271, "symmetry": "Au", "relative_intensity": 6, "raman_active": false, "kinetic_energy": "O 74%, Zr 17%"}, {"frequency_cm-1": 273, "symmetry": "Ag", "relative_intensity": null, "raman_active": true, "kinetic_energy": "O 99%"}, {"frequency_cm-1": 283, "symmetry": "Au", "relative_intensity": 9, "raman_active": false, "kinetic_energy": "O 85%"}, {"frequency_cm-1": 295, "symmetry": "Ag", "relative_intensity": null, "raman_active": true, "kinetic_energy": "O 98%"}, {"frequency_cm-1": 307, "symmetry": "Au", "relative_intensity": 3, "raman_active": false, "kinetic_energy": "O 79%"}, {"frequency_cm-1": 320, "symmetry": "Ag", "relative_intensity": null, "raman_active": true, "kinetic_energy": "O 97%"}, {"frequency_cm-1": 331, "symmetry": "Ag", "relative_intensity": null, "raman_active": true, "kinetic_energy": "O 99%"}, {"frequency_cm-1": 336, "symmetry": "Au", "relative_intensity": 5, "raman_active": false, "kinetic_energy": "Zr 64%, Ti 18%, O 17%"}, {"frequency_cm-1": 342, "symmetry": "Au", "relative_intensity": 11, "raman_active": false, "kinetic_energy": "Zr 61%, O 21%, Ti 17%"}, {"frequency_cm-1": 343, "symmetry": "Au", "relative_intensity": 19, "raman_active": false, "kinetic_energy": "Zr 63%, Ti 20%, O 17%"}, {"frequency_cm-1": 392, "symmetry": "Au", "relative_intensity": 8, "raman_active": false, "kinetic_energy": "Ti 34%, O 33%, Zr 27%"}, {"frequency_cm-1": 397, "symmetry": "Ag", "relative_intensity": null, "raman_active": true, "kinetic_energy": "O 99%"}, {"frequency_cm-1": 405, "symmetry": "Au", "relative_intensity": 4, "raman_active": false, "kinetic_energy": "O 42%, Ti 27%, Zr 27%"}, {"frequency_cm-1": 416, "symmetry": "Ag", "relative_intensity": null, "raman_active": true, "kinetic_energy": "O 100%"}, {"frequency_cm-1": 418, "symmetry": "Ag", "relative_intensity": null, "raman_active": true, "kinetic_energy": "O 100%"}, {"frequency_cm-1": 435, "symmetry": "Au", "relative_intensity": 5, "raman_active": false, "kinetic_energy": "O 96%", "motion": "stretches Zr–O and Ti–O"}, {"frequency_cm-1": 448, "symmetry": "Ag", "relative_intensity": null, "raman_active": true, "kinetic_energy": "O 100%"}, {"frequency_cm-1": 472, "symmetry": "Au", "relative_intensity": 3, "raman_active": false, "kinetic_energy": "O 89%", "motion": "stretches Zr–O"}, {"frequency_cm-1": 484, "symmetry": "Au", "relative_intensity": 6, "raman_active": false, "kinetic_energy": "O 80%"}, {"frequency_cm-1": 487, "symmetry": "Ag", "relative_intensity": null, "raman_active": true, "kinetic_energy": "O 100%", "motion": "stretches Zr–O and Ti–O"}, {"frequency_cm-1": 491, "symmetry": "Au", "relative_intensity": 3, "raman_active": false, "kinetic_energy": "O 79%", "motion": "stretches Zr–O"}, {"frequency_cm-1": 509, "symmetry": "Au", "relative_intensity": 53, "raman_active": false, "kinetic_energy": "O 97%", "motion": "stretches Zr–O"}, {"frequency_cm-1": 518, "symmetry": "Ag", "relative_intensity": null, "raman_active": true, "kinetic_energy": "O 100%", "motion": "stretches Zr–O"}, {"frequency_cm-1": 523, "symmetry": "Au", "relative_intensity": 49, "raman_active": false, "kinetic_energy": "O 98%", "motion": "stretches Zr–O"}, {"frequency_cm-1": 543, "symmetry": "Au", "relative_intensity": 57, "raman_active": false, "kinetic_energy": "O 97%", "motion": "stretches Zr–O"}, {"frequency_cm-1": 575, "symmetry": "Ag", "relative_intensity": null, "raman_active": true, "kinetic_energy": "O 100%", "motion": "stretches Zr–O"}, {"frequency_cm-1": 728, "symmetry": "Ag", "relative_intensity": null, "raman_active": true, "kinetic_energy": "O 99%", "motion": "stretches Zr–O"}, {"frequency_cm-1": 766, "symmetry": "Ag", "relative_intensity": null, "raman_active": true, "kinetic_energy": "O 100%", "motion": "stretches Zr–O"}, {"frequency_cm-1": 811, "symmetry": "Ag", "relative_intensity": null, "raman_active": true, "kinetic_energy": "O 100%", "motion": "stretches Zr–O"}]}, "structure": {"cell": {"a": 5.736, "b": 5.742, "c": 8.138, "alpha": 89.94, "beta": 89.97, "gamma": 89.94}, "sites": [["Sr", "2i", 0.0022, 0.4805, 0.7416], ["Sr", "2i", 0.4975, 0.9778, 0.7421], ["Zr", "1a", 0, 0, 0], ["Zr", "1b", 0, 0, 0.5], ["Zr", "1e", 0.5, 0.5, 0], ["Ti", "1h", 0.5, 0.5, 0.5], ["O", "2i", 0.0636, 0.9849, 0.2511], ["O", "2i", 0.2023, 0.7017, 0.9663], ["O", "2i", 0.2417, 0.7264, 0.5309], ["O", "2i", 0.2735, 0.241, 0.5287], ["O", "2i", 0.2985, 0.2022, 0.9694], ["O", "2i", 0.4424, 0.4916, 0.2592]], "relaxed_in": "r²SCAN", "starting_structure": "a calculated one from the Materials Project"}, "ground_state": {"method": "r²SCAN", "program": "dft", "energy_above_hull_meV_per_atom": 14, "magnetic_order": "none"}, "notes_on_the_results": {"notes": ["The second strongest line, at 52 cm⁻¹, is 90% as strong as the strongest, so a small error could make them change places.", "The Born charges, as means over directions and each element's atoms, are 2.48 for Sr, 6.06 for Zr, 6.30 for Ti and −2.87 for O. A line's dipole needn't follow from the mean Born charges, since their principal values run from −5.02 to −1.77 for O."]}, "run_times": {"this_property": ["r²SCAN DFPT Γ-point phonons, permittivity and Born charges with their ground state (20 atoms, 36 k-points, further k-points of its own for the field's response): 3.0 min on 4 vCPUs (Intel Xeon 6975P-C).", "r²SCAN DFPT Γ-point phonons with their ground state (20 atoms, 150 k-points): 2.1 min on 16 vCPUs (AMD EPYC).", "Together these used 46 vCPU-minutes."]}}